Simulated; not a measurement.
{"formula": "La2CoAgC", "space_group": "P4/mmm", "property": "magnetic ground state among collinear orders", "method": {"name": "r²SCAN", "program": "dft", "known_error": "On metals of V to Ni other than oxides and halides in our tests, it told rightly whether a magnet has a net moment or is an antiferromagnet in 82 of 96, made strong magnets' net moments 14% too large on average, and gave moments to 13 of 22 that have no magnetic order. Its competing phases and elements may have used any of our builds. Put on one zero, their energies agreed within 0.13 meV per atom in nine of ten, but about one magnetic run in fifty ended in another state."}, "notes": ["The moments are spins alone, and a site's is that within a sphere whose radius is about 0.4 of its atom's shortest bond.", "Plain r²SCAN's moments in the antiferromagnetic metals that we tested were about right where the measured ones are large, but 1 to 2 μB too high where those are about 2 μB or less. Plain r²SCAN also gives moments, small or large, to many metals that have no magnetic order."], "caution": "Some of these results are doubtful; see the notes after them.", "values": {"magnetic_order": "antiferromagnetic", "kind_of_order_is_decided_in_this_method": true, "net_moment_μB_per_formula_unit": 0.0, "site_moments_μB": {"Co": [1.12, -1.12]}, "list_of_orders": [{"order": "the ground state's order (spins opposed in all of the Co–Co pairs at 3.63 Å and none at 5.39 Å)", "energy_meV_per_magnetic_atom": -44}, {"order": "spins opposed in all of the Co–Co pairs at 3.63 Å and 1/4 at 5.39 Å", "energy_meV_per_magnetic_atom": -36}, {"order": "spins opposed in all of the Co–Co pairs at 3.63 Å and half at 5.39 Å", "energy_meV_per_magnetic_atom": -32}, {"order": "spins opposed in all of the Co–Co pairs at 3.63 Å and all at 5.39 Å", "energy_meV_per_magnetic_atom": -25}, {"order": "no moments", "energy_meV_per_magnetic_atom": 0}]}, "structure": {"cell": {"a": 5.405, "c": 3.654}, "sites": [["La", "2e", 0, 0.5, 0.5], ["Co", "1a", 0, 0, 0], ["Ag", "1c", 0.5, 0.5, 0], ["C", "1b", 0, 0, 0.5]], "relaxed_in": "r²SCAN", "starting_structure": "a calculated one from the Open Quantum Materials Database"}, "ground_state": {"method": "r²SCAN", "program": "dft", "energy_above_hull_meV_per_atom": 0}, "notes_on_the_results": {"notes": ["By their coarse meshes of k-points, the list's energies can be several meV off.", "Spins are opposed in all of the Co–Co pairs at 3.65 Å. The spins form alternating (001) layers, 3.7 Å apart.", "This is the lowest state found from nine collinear starts. The list's distances and energies, per Co, are from rougher runs with fewer k-points, on the structure relaxed from parallel spins. With the two compared states relaxed and with the full k-points, this state lies 47 meV per Co below the state without moments."]}}